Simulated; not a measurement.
{"formula": "Li2CaSnF8", "space_group": "I-4", "property": "effective masses", "method": {"name": "r²SCAN without spin–orbit coupling or phonons, as the bare bands' conductivity masses, averaged over each edge's carriers at 300 K", "program": "The DFT code and BoltzTraP2 26.3.1", "known_error": "We have no test on bands as narrow as its holes', whose masses depend strongly on the functional, and whose real carriers often hop as small polarons, while in our tests the electrons' masses of 12 semiconductors were 8% off HSE06's."}, "notes": ["A carrier's mass is the harmonic mean over directions.", "The distance to the next band is the least at one k-point, among the states within 0.1 eV of the edge.", "Coordinates of k are in the reciprocal axes of the conventional cell.", "The remaining notes are on the crystal's structure and ground state.", "The gap of a halide in r²SCAN is typically 25 to 35% too narrow, by our tests."], "values": {"electron_mass_mₑ": 0.93, "electron_masses_by_direction_mₑ": {"in the ab plane": 0.97, "along c": 0.87}, "electron_density_of_states_mass_mₑ": 0.9, "effective_density_of_conduction_states_at_300_K_per_cm3": 2.2e+19, "conduction_bottom_at": "Γ", "distance_to_the_next_conduction_band_eV": 4.1, "hole_mass_mₑ": 8.5, "hole_masses_by_direction_mₑ": {"in the ab plane": 21, "along c": 3.9}, "hole_density_of_states_mass_mₑ": 19, "effective_density_of_valence_states_at_300_K_per_cm3": 2.1e+21, "valence_top_at": "near k = (0.11, 0.17, 1)", "distance_to_the_next_valence_band_eV": 0.0}, "structure": {"cell": {"a": 5.074, "c": 10.467}, "sites": [["Li", "2a", 0, 0, 0], ["Li", "2c", 0, 0.5, 0.25], ["Ca", "2b", 0, 0, 0.5], ["Sn", "2d", 0, 0.5, 0.75], ["F", "8g", 0.1478, 0.2872, 0.9105], ["F", "8g", 0.188, 0.7863, 0.3201]], "relaxed_in": "r²SCAN", "starting_structure": "a calculated one from the Open Quantum Materials Database"}, "ground_state": {"method": "r²SCAN", "program": "dft", "energy_above_hull_meV_per_atom": 42, "magnetic_order": "none"}, "run_times": {"this_property": ["r²SCAN single point with band energies, 3 runs (12 atoms, 75 k-points): from 10 s (bands at 1 k-point) to 19 s (bands at 85 k-points) on 4 vCPUs (Intel Xeon), summing to 47 s.", "r²SCAN single point with band energies, 3 runs (12 atoms, 75 k-points): from 16 s (bands at 320 k-points) to 27 s (bands at 298 k-points) on 16 vCPUs (Intel Xeon), summing to 61 s.", "BoltzTraP2, band interpolation and Boltzmann transport (12 atoms, 7 bands, 410 irreducible k-points): 8 s on 4 vCPUs (AMD EPYC).", "Together these used 20 vCPU-minutes."]}}